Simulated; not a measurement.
{"formula": "Fr2TlRhF6", "space_group": "Fm-3m", "property": "refractive index and optical absorption", "method": {"name": "r²SCAN by independent particles, moved to HSE06's gap, without excitons, local fields, phonons or spin–orbit coupling", "program": "dft", "known_error": "In our tests on 54 crystals with direct gaps over 1.2 eV, it missed the refractive index measured below the gap by 3% on average, while Abbe numbers were about a quarter too high, and absorption near the edge was often only half the measured."}, "notes": ["If p, d or f levels of Tl form a band edge, spin–orbit coupling mixes them, which can brighten a weak or forbidden transition, though not one that parity forbids.", "If this gap lies between the filled and the empty d levels of Rh, excitations within that shell can absorb light far below it.", "The onsets share the error of HSE06's gap. In our tests on 13 compounds of Ru, Rh or Os without moments, to which it gave under 2.3 eV, HSE06's gap was always wider than the measured one, by 0.35 eV on average.", "In our tests on five halides of Tl or Pb, HSE06's gap with the coupling was 0.4 to 1.0 eV narrower than the measured one.", "Coordinates of k are in the reciprocal axes of the conventional cell.", "The remaining notes are on the crystal's structure and ground state.", "Nearly all the compounds of Fr from which the hull is built are copies of like elements' compounds, so a missing competing phase is likelier than usual.", "In our tests on compounds of Rh, Ir, Pd, Pt or Au with oxygen or a halogen, the gap in r²SCAN was typically 30 to 50% narrower than HSE06's, which may itself be too wide.", "With spin–orbit coupling a gap in r²SCAN is usually too narrow, so it needn't be nearer the real one than the gap without."], "caution": "Some of these results are doubtful; see the notes after them.", "values": {"refractive_index_at_long_wavelengths": 1.72, "electronic_permittivity": 2.97, "refractive_index_at_589_nm": 1.75, "abbe_number": 38, "onset_of_direct_absorption_at_1_per_μm_eV": 4.41, "onset_above_band_gap_eV": 0.09, "onset_of_direct_absorption_at_10_per_μm_eV": 5.77, "direct_absorption_at_589_nm_per_μm": 0, "efficiency_of_an_ideal_solar_cell_0.5_μm_thick_by_direct_absorption_percent": 0.0}, "structure": {"cell": {"a": 9.306}, "sites": [["Fr", "8c", 0.25, 0.25, 0.25], ["Tl", "4a", 0, 0, 0], ["Rh", "4b", 0.5, 0.5, 0.5], ["F", "24e", 0.2855, 0, 0]], "relaxed_in": "r²SCAN", "starting_structure": "a guess, made by putting other elements into another crystal's structure, with its cell estimated from like compounds, by learned potentials and a fit to DFT's volumes"}, "ground_state": {"method": "r²SCAN", "program": "dft", "energy_above_hull_meV_per_atom": 0, "magnetic_order": "none"}, "notes_on_the_results": {"notes": ["Every transition is moved up by 1.81 eV, which makes the least direct gap 4.34 eV, as in HSE06. That is also its band gap, to within 0.02 eV.", "The transition across r²SCAN's least direct gap, at a point near k = (0.48, 0.48, 0.01), is forbidden or nearly so: its Kane energy 2|p|²/m is under 0.01 eV. The first transition at that point whose mean Kane energy is 1 eV or more lies 1.64 eV higher.", "Up to 11 eV, the mean ε₂, smoothed by 0.1 eV, has peaks of 4.7 at 6.2 eV and 4.7 at 8.8 eV.", "Spin–orbit coupling, which is left out, narrows the least direct gap by 0.26 eV, and may move the onsets by as much."]}, "run_times": {"this_property": ["HSE06 single point with band energies (10 atoms, 4×4×4 k-mesh, bands at 1 k-point): 8 s on 16 vCPUs (AMD EPYC).", "r²SCAN single point with independent-particle optics, 2 runs (10 atoms, 5×5×5 k-mesh): 21 s (1 k-point for the optics, 24 empty bands) and 29 s (45 empty bands, k·p interpolation between the k-points) on 4 vCPUs.", "Together these used 5.5 vCPU-minutes."]}}